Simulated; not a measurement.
{"material": "amorphous SiO₂/largely crystalline HfO₂ with an oxide layer of 75% Ce and 25% Ga", "family": "dipole layers between amorphous silica and largely crystalline hafnia", "design": {"dopant": "Ce", "codopant": "Ga", "share": 25}, "added_cations_1e14_per_cm2": {"Ce": 5.44, "Ga": 1.81}, "method": "Learned potentials made this structure. NEP89 quenched the two films, and PET-MAD relaxed them, and then, with every mass set to 25 u, melted the middle of the stack at 5000 K, held it at 3200 K for 4.5 ps, cooled it to 1400 K in 9 ps and then to 100 K, and relaxed it. r²SCAN at 500 eV (PAW, Γ point, dipole correction) then relaxed it for up to 12 steps, towards 0.12 eV/Å. Atoms tagged 0 stayed where the potentials put them, and those tagged 2 moved as one body. The undoped stacks' and crystalline oxides' values were calculated beforehand in the DFT code, with the same PAW files. A threshold shift is the vacuum step of a blank, which is the same stack with a layer of HfO₂, less this stack's.", "check_against_measurements": "This method missed its check: for six elements, differences between mean shifts were 0.32 V off, where 0.25 was allowed and predicting no change gives 0.44. That supports a large change's direction, and not its size. The other quantities are unchecked. No measured shift was compared for Ce. No measured shift was compared for Ga.", "limits": "There is no silicon channel, gate metal or fixed charge, and the layer was put at the interface by hand. The potentials have no explicit long-range electrostatics. PET-MAD's energies favour large dipoles more than r²SCAN's do, so it probably exaggerates differences between layers. The slab's free faces can set its gap. The melt's height is fixed by an assumed volume for each oxide, which the added thickness mostly repeats.", "note": "This is one small glass. Its step scatters from glass to glass by 0.6 to 1.2 V, depending on the layer, so only the mean of many is a prediction. A state's shares are as the DFT code divides it among the atoms, and another division would give other shares.", "zero_of_the_shifts": "The blank only adds HfO₂ to HfO₂, which should shift nothing, yet its vacuum step lies 0.26 ± 0.05 V from that of the stack with no layer, for an unknown cause. So the zero of these shifts is unsure by about that much, and those from the blank were mostly more negative than the measured ones.", "threshold_shift_of_all_cells_V": {"mean": -0.463, "standard_error": 0.065, "cells": 123, "mean_from_the_stack_with_no_layer": -0.201}, "r2SCAN": {"vacuum_step_hafnia_less_silica_eV": -1.912, "slab_gap_eV": 1.574, "highest_filled_state_shares": {"Si": 0.01, "O": 0.95, "Hf": 0.02, "Ce": 0.02, "Ga": 0.0}, "lowest_empty_state_shares": {"Si": 0.0, "O": 0.03, "Hf": 0.0, "Ce": 0.97, "Ga": 0.0}, "threshold_shift_V": -0.393, "largest_force_left_eV_per_angstrom": 1.271, "dopants": {"Ce": {"effective_coordination_number": 5.11, "oxygen_bond_angstrom": 2.252, "share_of_its_oxygens_on_Si": 0.72, "share_of_its_oxygens_on_Hf": 0.38}, "Ga": {"effective_coordination_number": 4.45, "oxygen_bond_angstrom": 1.923, "share_of_its_oxygens_on_Si": 0.22, "share_of_its_oxygens_on_Hf": 0.78}}, "Si_O_Si_bridges": 35, "oxygens_on_one_Si": 26, "O_O_bonds": 0}, "structure_from_the_learned_potentials": {"cell_angstrom": [10.5, 10.5, 29.0], "elements": "Si O Si Si Si O O Si O O Si O O O O O Si O Si O O O O Si O Si Si O O O O Si O O O Si Si Si O O O Si Si Si Si O Si O O O O O O Si O O Si O O O O O O O O O Si O O Si O O Hf Hf O O O O Hf O Hf O O O O O O O Hf O O O O Hf Hf O O O Hf Hf O O Hf Hf O O O Hf O O O O O O O Hf Hf O Hf O O O O O O O O Hf O Hf O Hf Hf O O Hf O Hf O Hf O Hf Hf O O O Ce O Ce Ce Ce Ce O O O Ce O Ga O O O Ga O O O O O", "tags": "00010100000110000111010101100011010000111011011010101100001101001110101121222121112211121121222212212221221122112221221111221112121121122122111111111111111111111111111", "positions_angstrom": [[4.517, 4.554, 6.041], [3.075, 4.313, 6.734], [4.161, 9.939, 6.058], [1.771, 3.813, 14.212], [8.043, 7.101, 6.124], [4.082, 0.364, 10.098], [4.951, 3.144, 5.384], [3.866, 0.668, 8.539], [1.1, 3.578, 8.401], [8.564, 9.489, 8.489], [5.426, 1.963, 6.401], [2.089, 0.895, 11.838], [0.328, 6.239, 16.398], [9.339, 2.092, 8.129], [1.422, 2.11, 6.294], [8.844, 5.83, 5.527], [1.598, 0.598, 6.874], [0.789, 2.855, 13.404], [9.026, 4.298, 11.451], [8.401, 8.507, 11.028], [9.036, 8.365, 6.185], [2.468, 7.981, 14.595], [6.899, 2.22, 6.967], [2.755, 7.87, 12.997], [2.257, 0.732, 8.353], [6.324, 5.372, 10.814], [8.607, 9.888, 10.133], [7.51, 6.721, 7.621], [4.508, 1.939, 7.755], [8.569, 0.456, 6.232], [5.576, 4.143, 11.534], [7.501, 4.102, 15.01], [5.689, 4.797, 7.148], [5.462, 0.284, 15.018], [2.621, 10.382, 5.838], [6.006, 6.187, 7.92], [9.541, 4.578, 6.242], [8.461, 1.982, 6.748], [0.718, 1.287, 16.377], [5.698, 5.962, 9.462], [6.513, 3.064, 14.216], [9.264, 9.726, 7.022], [0.372, 6.36, 13.151], [3.542, 0.211, 11.652], [1.624, 3.633, 6.848], [3.867, 8.32, 17.104], [6.456, 9.548, 14.925], [5.227, 0.574, 5.586], [6.249, 6.591, 11.904], [0.638, 4.596, 5.983], [4.792, 0.945, 12.408], [5.017, 7.252, 7.199], [3.725, 6.583, 12.787], [2.075, 2.116, 16.628], [9.304, 4.631, 7.876], [4.519, 5.859, 5.05], [5.155, 7.275, 5.573], [0.322, 10.137, 7.067], [7.47, 9.715, 16.212], [9.13, 0.916, 13.878], [6.736, 7.377, 5.189], [1.696, 3.556, 15.848], [4.384, 8.617, 5.151], [4.37, 9.854, 7.697], [3.36, 9.17, 12.224], [10.024, 3.555, 10.367], [9.81, 7.406, 15.837], [8.979, 3.137, 5.726], [4.376, 5.942, 15.744], [10.008, 3.449, 8.761], [1.275, 5.349, 14.009], [7.202, 9.68, 13.459], [3.713, 2.929, 22.43], [1.974, 6.613, 19.716], [8.956, 1.518, 21.945], [3.715, 1.557, 23.904], [1.966, 4.047, 22.128], [6.186, 7.62, 18.02], [0.214, 2.932, 22.425], [7.212, 2.707, 20.161], [5.474, 1.218, 19.844], [7.891, 5.026, 10.564], [5.461, 1.518, 21.944], [3.711, 6.817, 23.875], [8.28, 7.025, 16.137], [2.069, 2.688, 18.212], [7.243, 0.124, 19.87], [1.968, 9.304, 22.116], [5.394, 6.749, 19.786], [7.163, 5.533, 14.227], [7.213, 4.378, 23.949], [0.3, 5.459, 19.58], [3.71, 4.375, 23.95], [0.216, 8.187, 22.396], [5.461, 5.525, 23.514], [8.962, 4.044, 22.133], [8.965, 8.131, 18.518], [3.719, 9.613, 23.934], [8.966, 0.262, 23.522], [0.271, 9.252, 18.38], [5.461, 4.045, 22.138], [0.215, 4.377, 23.943], [7.216, 8.184, 22.4], [3.794, 4.058, 18.821], [0.212, 6.817, 23.868], [5.459, 6.772, 21.922], [3.752, 0.22, 20.076], [9.067, 6.676, 19.823], [5.47, 9.302, 22.119], [1.965, 6.777, 21.918], [2.481, 5.38, 17.951], [8.43, 5.206, 18.598], [7.21, 1.559, 23.906], [0.217, 9.615, 23.934], [0.215, 1.558, 23.895], [9.098, 1.408, 19.786], [3.717, 8.184, 22.398], [7.21, 6.817, 23.877], [7.148, 3.559, 18.194], [3.784, 8.028, 19.994], [9.118, 2.721, 18.157], [10.336, 8.845, 16.34], [8.957, 6.773, 21.919], [7.22, 9.614, 23.94], [0.239, 2.613, 20.322], [6.018, 7.986, 14.809], [0.195, 0.129, 19.996], [1.965, 5.525, 23.507], [8.542, 3.034, 12.293], [7.21, 2.931, 22.431], [3.532, 1.634, 16.282], [7.356, 9.374, 18.236], [8.963, 5.525, 23.509], [7.05, 1.91, 16.843], [7.184, 7.619, 20.336], [5.468, 0.263, 23.523], [1.969, 1.521, 21.943], [2.694, 7.019, 16.342], [8.966, 9.302, 22.117], [1.969, 0.263, 23.52], [3.632, 2.736, 20.341], [1.915, 1.29, 19.847], [6.29, 6.601, 16.265], [5.372, 10.407, 18.087], [9.785, 5.546, 12.224], [3.305, 3.669, 13.778], [4.878, 5.016, 13.482], [0.289, 7.929, 20.273], [9.085, 1.209, 15.962], [0.033, 4.427, 17.658], [6.789, 1.442, 12.591], [0.034, 1.364, 12.129], [8.963, 3.604, 15.489], [3.668, 5.492, 20.221], [7.518, 0.47, 10.75], [7.79, 7.648, 12.835], [9.082, 0.128, 18.075], [3.681, 9.445, 18.544], [1.294, 7.401, 12.333], [2.043, 10.356, 18.316], [1.625, 7.752, 18.115], [5.295, 1.219, 16.599], [5.2, 2.575, 18.309], [10.048, 0.049, 10.525], [5.64, 5.042, 18.734], [9.89, 7.261, 14.139], [6.728, 4.559, 16.422]]}, "structure_after_r2SCAN": {"cell_angstrom": [10.5, 10.5, 29.0], "elements": "Si O Si Si Si O O Si O O Si O O O O O Si O Si O O O O Si O Si Si O O O O Si O O O Si Si Si O O O Si Si Si Si O Si O O O O O O Si O O Si O O O O O O O O O Si O O Si O O Hf Hf O O O O Hf O Hf O O O O O O O Hf O O O O Hf Hf O O O Hf Hf O O Hf Hf O O O Hf O O O O O O O Hf Hf O Hf O O O O O O O O Hf O Hf O Hf Hf O O Hf O Hf O Hf O Hf Hf O O O Ce O Ce Ce Ce Ce O O O Ce O Ga O O O Ga O O O O O", "tags": "00010100000110000111010101100011010000111011011010101100001101001110101121222121112211121121222212212221221122112221221111221112121121122122111111111111111111111111111", "positions_angstrom": [[4.517, 4.554, 6.041], [3.075, 4.313, 6.734], [4.161, 9.939, 6.058], [1.864, 3.779, 14.21], [8.043, 7.101, 6.124], [4.151, 0.399, 10.082], [4.951, 3.144, 5.384], [3.866, 0.668, 8.539], [1.1, 3.578, 8.401], [8.564, 9.489, 8.489], [5.426, 1.963, 6.401], [2.156, 1.001, 11.758], [0.672, 6.496, 16.391], [9.339, 2.092, 8.129], [1.422, 2.11, 6.294], [8.844, 5.83, 5.527], [1.598, 0.598, 6.874], [0.866, 2.636, 13.709], [9.055, 4.386, 11.394], [8.341, 8.551, 10.933], [9.036, 8.365, 6.185], [2.717, 8.049, 14.5], [6.899, 2.22, 6.967], [2.869, 7.888, 12.889], [2.257, 0.732, 8.353], [6.37, 5.371, 10.783], [8.6, 9.95, 10.099], [7.51, 6.721, 7.621], [4.508, 1.939, 7.755], [8.569, 0.456, 6.232], [5.745, 4.088, 11.54], [7.675, 4.447, 14.885], [5.689, 4.797, 7.148], [6.076, 0.766, 14.82], [2.621, 10.382, 5.838], [6.006, 6.187, 7.92], [9.541, 4.578, 6.242], [8.461, 1.982, 6.748], [1.352, 1.174, 16.507], [5.673, 5.926, 9.454], [6.525, 3.427, 14.3], [9.264, 9.726, 7.022], [0.459, 6.357, 13.084], [3.582, 0.267, 11.612], [1.624, 3.633, 6.848], [4.589, 8.275, 17.011], [6.965, 9.935, 14.769], [5.227, 0.574, 5.586], [6.309, 6.608, 11.841], [0.638, 4.596, 5.983], [4.804, 0.995, 12.402], [5.017, 7.252, 7.199], [3.826, 6.62, 12.632], [2.591, 2.235, 16.616], [9.304, 4.631, 7.876], [4.519, 5.859, 5.05], [5.155, 7.275, 5.573], [0.322, 10.137, 7.067], [8.054, 10.147, 15.957], [9.334, 1.001, 13.726], [6.736, 7.377, 5.189], [1.87, 3.576, 15.872], [4.384, 8.617, 5.151], [4.37, 9.854, 7.697], [3.391, 9.225, 12.126], [10.046, 3.555, 10.367], [10.112, 7.597, 15.743], [8.979, 3.137, 5.726], [4.701, 6.102, 15.61], [10.008, 3.449, 8.761], [1.283, 5.267, 13.914], [7.455, 9.896, 13.21], [4.403, 3.386, 22.283], [2.583, 7.19, 19.594], [9.646, 1.975, 21.798], [4.405, 2.014, 23.758], [2.656, 4.504, 21.981], [6.823, 8.146, 18.006], [0.904, 3.389, 22.279], [7.846, 3.16, 19.991], [6.141, 1.66, 19.69], [7.944, 5.085, 10.469], [6.151, 1.975, 21.797], [4.401, 7.274, 23.729], [8.563, 7.408, 16.137], [2.7, 2.949, 18.123], [7.912, 0.578, 19.639], [2.658, 9.76, 21.969], [6.065, 7.204, 19.687], [7.355, 5.842, 14.069], [7.903, 4.834, 23.802], [0.965, 5.953, 19.628], [4.4, 4.832, 23.804], [0.906, 8.644, 22.25], [6.151, 5.982, 23.367], [9.652, 4.501, 21.987], [9.753, 8.76, 18.367], [4.409, 10.07, 23.788], [9.656, 0.719, 23.375], [0.977, 9.992, 17.665], [6.151, 4.502, 21.992], [0.905, 4.834, 23.796], [7.906, 8.64, 22.254], [4.405, 4.509, 18.702], [0.902, 7.274, 23.721], [6.149, 7.229, 21.775], [4.482, 0.642, 19.998], [9.765, 7.279, 19.674], [6.16, 9.758, 21.972], [2.655, 7.234, 21.771], [2.949, 5.727, 17.853], [9.112, 5.638, 18.577], [7.9, 2.016, 23.759], [0.907, 10.071, 23.788], [0.905, 2.015, 23.749], [9.756, 1.822, 19.582], [4.407, 8.641, 22.251], [7.9, 7.274, 23.73], [7.77, 4.048, 18.062], [4.464, 8.495, 19.84], [9.713, 3.169, 17.954], [10.782, 9.068, 15.953], [9.647, 7.23, 21.772], [7.91, 10.071, 23.793], [0.861, 3.096, 20.105], [6.368, 8.415, 14.818], [0.877, 0.589, 19.581], [2.655, 5.982, 23.36], [8.57, 3.169, 12.305], [7.9, 3.388, 22.285], [4.061, 1.984, 16.102], [8.054, 9.837, 17.99], [9.653, 5.982, 23.362], [7.63, 2.37, 16.706], [7.894, 8.068, 20.21], [6.158, 0.72, 23.376], [2.659, 1.977, 21.796], [3.059, 7.223, 16.272], [9.656, 9.759, 21.97], [2.659, 0.72, 23.374], [4.308, 3.192, 20.195], [2.667, 1.595, 19.734], [6.501, 7.061, 16.303], [5.985, 10.819, 17.851], [9.859, 5.623, 12.109], [3.366, 3.728, 13.691], [4.985, 5.103, 13.487], [0.993, 8.37, 20.225], [9.583, 1.764, 15.626], [0.706, 4.743, 17.917], [6.759, 1.671, 12.474], [0.103, 1.454, 12.001], [9.166, 3.892, 15.054], [4.286, 5.982, 20.034], [7.576, 0.61, 10.684], [7.835, 7.746, 12.776], [9.644, 0.676, 17.732], [4.479, 9.718, 18.302], [1.401, 7.395, 12.288], [2.921, 10.684, 18.154], [2.154, 8.23, 17.89], [5.865, 1.725, 16.419], [5.804, 3.035, 18.147], [10.074, 0.018, 10.533], [6.244, 5.536, 18.568], [10.033, 7.28, 14.069], [7.19, 5.024, 16.354]]}, "run_times": ["melt and quench of 2 cells with the learned potential PET-MAD, 64 runs (167 atoms): 2,063 to 5,001 s each on 4 vCPUs (AMD EPYC, Intel Xeon).", "r²SCAN relaxation, 128 runs (167 atoms): 434 to 13,799 s each on 16 vCPUs (AMD EPYC, Intel Xeon).", "HSE06 single point, 4 runs (167 atoms): 563 to 1,136 s each on 16 vCPUs (AMD EPYC, Intel Xeon)."]}